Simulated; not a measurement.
{"formula": "Ba2SrIrO6", "space_group": "Fm-3m", "property": "band gap and magnetic moments under pressure", "method": {"name": "r²SCAN, from cells of slightly less and more volume with the shape and atoms relaxed, at 0 K", "program": "dft", "known_error": "In our tests of r²SCAN on nine mostly stiff crystals without moments, the gap's dE/d ln V was on average 1.0 eV from the measured one and its dE/dP 7 meV per GPa, though a soft crystal's error per GPa can be many times that, and those tests say nothing of a magnet's slopes."}, "notes": ["The slopes leave out spin–orbit coupling, which can change them.", "The remaining notes are on the crystal's structure and ground state.", "A real form can lie above another if it is made at high pressure or temperature. DFT can also misrank two forms, as r²SCAN puts rutile above anatase, and hcp Co above bcc.", "The magnetic orders were compared without spin–orbit coupling, which is strong on Ir, and can change which is lowest.", "r²SCAN can choose the wrong magnetic order, or give one to a crystal that really has none."], "caution": "Some of these results are doubtful; see the notes after them.", "values": {"gap_slope_with_pressure_meV_per_GPa": null, "gap_slope_with_log_volume_eV": null, "least_direct_gap_slope_with_log_volume_eV": null, "log_moment_slope_with_log_volume": null, "hydrostatic_bulk_modulus_GPa": null}, "structure": {"cell": {"a": 8.567}, "sites": [["Ba", "8c", 0.25, 0.25, 0.25], ["Sr", "4a", 0, 0, 0], ["Ir", "4b", 0.5, 0.5, 0.5], ["O", "24e", 0.2758, 0, 0]], "relaxed_in": "r²SCAN", "starting_structure": "a measured one from the Crystallography Open Database"}, "ground_state": {"method": "r²SCAN", "program": "dft", "energy_above_hull_meV_per_atom": 10, "band_gap_eV": 0.61, "band_gap_with_spin_orbit_eV": 0.53, "magnetic_order": "antiferromagnetic", "kind_of_order_is_decided_in_this_method": false}, "notes_on_the_results": {"notes": ["Under pressure the cell has a strain that costs next to nothing, so no slope is given.", "A small strain leads to a lower energy, so the structure may be unstable, and these results are for it with its symmetry kept.", "The remaining notes are on the crystal's structure and ground state.", "The crystal's relaxation began in space group R-3m with 10 atoms in the primitive cell, and ended within 0.03 Å of the higher symmetry of space group Fm-3m.", "The crystal lies 10 meV per atom above another structure of this formula, one from our own calculations in space group C2/m.", "The magnetic order is undecided, since the states that were compared may fill their orbitals differently.", "Without a U, the gap in r²SCAN of a compound with moments on an open d shell can be several times too narrow."]}, "run_times": {"this_property": ["r²SCAN relaxation in a fixed cell, 5 runs (20 atoms, 108 k-points, spin-polarised): from 26 s (1 step) to 6.4 min (18 steps) on 16 vCPUs, summing to 13 min."]}}